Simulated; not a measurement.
{"formula": "NbRhSb", "space_group": "F-43m", "property": "phonon-limited electrical resistivity", "method": {"name": "An attempt at harmonic phonons and their coupling to each spin's electrons by linear response in PBEsol, without spin–orbit coupling", "program": "dft", "known_error": "It leaves out magnons and disorder of the spins, and in our tests it gave 0.24 to 0.79 times the measured resistivities of seven magnets that are ordered at 300 K, and Fe's current a polarisation of 21%, against 77% measured in a film (arXiv:2412.20531)."}, "notes": ["It's in PBEsol since we don't run r²SCAN's linear response on magnets.", "The remaining notes are on the crystal's structure and ground state.", "r²SCAN can give a metal moments that are too large, or that the real one lacks, and can choose the wrong order."], "caution": "Some of these results are doubtful; see the notes after them.", "values": {"resistivity_300K_microohm_cm": null}, "structure": {"cell": {"a": 6.191}, "sites": [["Nb", "4a", 0, 0, 0], ["Rh", "4c", 0.25, 0.25, 0.25], ["Sb", "4b", 0.5, 0.5, 0.5]], "relaxed_in": "r²SCAN", "starting_structure": "a calculated one from the Materials Project"}, "ground_state": {"method": "r²SCAN", "program": "dft", "energy_above_hull_meV_per_atom": 160, "magnetic_order": "ferromagnetic"}, "notes_on_the_results": {"notes": ["No value is given. PBEsol loses or turns 43% of its moments, so the response would be of another state than the ground state's. Either state may be the real one.", "Its moments change by 100% with the smearing and k-points of the linear response, so they are too fragile for it.", "The run wasn't on the structure given, but on the one to which it relaxes again in PBEsol.", "The remaining notes are on the crystal's structure and ground state.", "Learned potentials relaxed some other structures of this formula and put them higher, and DFT didn't calculate them, so one may still be lower."]}, "run_times": {"this_property": ["PBEsol single point (3 atoms, 6×6×6 k-mesh, spin-polarised): 5 s on 4 vCPUs (AMD EPYC).", "PBEsol relaxation, 2 runs (3 atoms, spin-polarised, 4 steps): 10 s (9×9×9 k-mesh) and 17 s (15×15×15 k-mesh) on 4 vCPUs (AMD EPYC).", "PBEsol DFPT electron–phonon coupling with its ground state and Boltzmann resistivity, stopped early after an imaginary phonon (3 atoms, 9×9×9 k-mesh, 3×3×3 q-mesh, spin-polarised): 4.1 min on 16 vCPUs (AMD EPYC).", "Together these used 67 vCPU-minutes."]}}